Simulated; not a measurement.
{"formula": "C26H26N2O3S", "space_group": "P1", "property": "Bader charges", "method": {"name": "r²SCAN+rVV10, with Bader's analysis of the density", "program": "our DFT code", "known_error": "In our tests on over 100 crystals, our DFT code's and VASP's mean charges of an element differed by 0.01 e in the median, and by about 0.3 e at most, in perchlorates, where our DFT code's match a calculation with all the electrons."}, "notes": ["Sites are numbered by element in the order of the structure's list, and are given only where an element's atoms differ by 0.05 e or more.", "A Bader charge is not an oxidation state: in a salt it's usually smaller, and in an alloy it also counts how the atoms share the space.", "Our own script averages the atoms' charges, and gives any maximum of the density on a bond between two like atoms of a non-metal or metalloid to those atoms."], "caution": "The crystal's structure or ground state is in some doubt; see the notes after the results.", "values": {"mean_charges_e": {"C": 0.06, "H": 0.08, "O": -1.42, "N": -1.31, "S": 3.43}, "charges_of_unlike_sites_e": {"C1": -0.01, "C2": -0.05, "C3": -0.06, "C4": -0.04, "C5": -0.03, "C6": 0.33, "C7": -0.2, "C8": 0.35, "C9": -0.05, "C10": 0.0, "C11": 0.02, "C12": 0.01, "C13": -0.04, "C14": -0.04, "C15": 0.43, "C16": 0.48, "C17": -0.04, "C18": -0.04, "C19": -0.05, "C20": 0.45, "C21": -0.05, "C22": -0.05, "C23": -0.06, "C24": -0.05, "C25": -0.04, "C26": 0.3, "H1": 0.08, "H2": 0.07, "H3": 0.09, "H4": 0.06, "H5": 0.08, "H6": 0.07, "H7": 0.08, "H8": 0.03, "H9": 0.04, "H10": 0.09, "H11": 0.12, "H12": 0.12, "H13": 0.03, "H14": 0.05, "H15": 0.04, "H16": 0.1, "H17": 0.09, "H18": 0.07, "H19": 0.08, "H20": 0.12, "H21": 0.06, "H22": 0.14, "H23": 0.06, "H24": 0.07, "H25": 0.09, "H26": 0.09, "N1": -1.27, "N2": -1.34}, "mean_basin_volumes_Å3": {"C": 10.8, "H": 6.2, "O": 18.1, "N": 11.3, "S": 5.0}}, "structure": {"cell": {"a": 7.67, "b": 8.07, "c": 9.746, "alpha": 67.15, "beta": 72.6, "gamma": 85.22}, "sites": [["C", "1a", 0, 0, 0], ["C", "1a", 0.0213, 0.3618, 0.396], ["C", "1a", 0.1681, 0.9137, 0.0122], ["C", "1a", 0.2974, 0.8718, 0.9009], ["C", "1a", 0.3437, 0.4592, 0.526], ["C", "1a", 0.3816, 0.2758, 0.1315], ["C", "1a", 0.429, 0.6237, 0.4941], ["C", "1a", 0.4432, 0.3249, 0.8528], ["C", "1a", 0.447, 0.3158, 0.5148], ["C", "1a", 0.4632, 0.7865, 0.9236], ["C", "1a", 0.5164, 0.7445, 0.0601], ["C", "1a", 0.585, 0.7392, 0.8049], ["C", "1a", 0.6156, 0.6419, 0.456], ["C", "1a", 0.6402, 0.3294, 0.4746], ["C", "1a", 0.6746, 0.6578, 0.0736], ["C", "1a", 0.6621, 0.1732, 0.9943], ["C", "1a", 0.7264, 0.4947, 0.4466], ["C", "1a", 0.7159, 0.103, 0.1326], ["C", "1a", 0.7496, 0.1825, 0.4638], ["C", "1a", 0.7418, 0.6518, 0.8247], ["C", "1a", 0.7799, 0.1488, 0.8602], ["C", "1a", 0.8808, 0.0224, 0.1328], ["C", "1a", 0.9193, 0.507, 0.4075], ["C", "1a", 0.9368, 0.1983, 0.4249], ["C", "1a", 0.9427, 0.0644, 0.8639], ["C", "1a", 0.9515, 0.5138, 0.9816], ["H", "1a", -0.0114, 0.4349, 0.9092], ["H", "1a", 0.0269, 0.0461, 0.7596], ["H", "1a", 0.0619, 0.6115, 0.9475], ["H", "1a", 0.1688, 0.3727, 0.3654], ["H", "1a", 0.1916, 0.8799, 0.1246], ["H", "1a", 0.1958, 0.4483, 0.5606], ["H", "1a", 0.2771, 0.8993, 0.7884], ["H", "1a", 0.2735, 0.3654, 0.1004], ["H", "1a", 0.3346, 0.419, 0.8632], ["H", "1a", 0.3208, 0.1448, 0.2173], ["H", "1a", 0.3838, 0.1892, 0.5365], ["H", "1a", 0.4347, 0.7792, 0.1565], ["H", "1a", 0.4536, 0.3332, 0.1852], ["H", "1a", 0.3917, 0.2142, 0.8357], ["H", "1a", 0.554, 0.3966, 0.7497], ["H", "1a", 0.5525, 0.7706, 0.6968], ["H", "1a", 0.6263, 0.1105, 0.2392], ["H", "1a", 0.6789, 0.7693, 0.4316], ["H", "1a", 0.6813, 0.0582, 0.4865], ["H", "1a", 0.7202, 0.6231, 0.1758], ["H", "1a", 0.7409, 0.1937, 0.7538], ["H", "1a", 0.8394, 0.6144, 0.7365], ["H", "1a", 0.9229, 0.9736, 0.2384], ["H", "1a", 0.9244, 0.425, 0.1036], ["H", "1a", 0.9861, 0.6315, 0.3873], ["H", "1a", 1.0201, 0.0852, 0.4165], ["O", "1a", 0.144, 0.7347, 0.6515], ["O", "1a", 0.2103, 0.8499, 0.3692], ["O", "1a", 0.4006, 0.949, 0.4871], ["N", "1a", 0.5043, 0.2618, 0.9909], ["N", "1a", 0.7847, 0.6088, 0.9591], ["S", "1a", 0.284, 0.8053, 0.5015]], "relaxed_in": "r²SCAN+rVV10", "starting_structure": "a measured one from the Crystallography Open Database"}, "ground_state": {"method": "r²SCAN+rVV10", "program": "our DFT code", "energy_above_hull_meV_per_atom": 177, "magnetic_order": "none"}, "notes_on_the_results": {"notes": ["The remaining notes are on the crystal's structure and ground state.", "Its volume ends 6% smaller than in the measured structure from which it began. The calculation leaves out thermal and zero-point expansion.", "In our tests on crystals of molecules, so narrow a gap in r²SCAN+rVV10 was typically 25 to 40% narrower than HSE06's, which may itself be too narrow."]}, "run_times": {"this_property": ["Our DFT code, r²SCAN+rVV10 single point with Bader charges (58 atoms, 84 k-points): 33 s on 16 vCPUs (AMD EPYC)."]}}